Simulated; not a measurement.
{"what": "the Hf 4f XPS line, atom by atom", "series": ["the Hf 4f line in this stack, by the atom's bonds and depth, with typical atoms of the commonest and the most unlike bondings"], "stack": "HfO₂ on Si(001)", "model": "The clean cell has 237 atoms and is 10.9 × 10.9 Å in the plane. It repeats 17 Å of Si and 14 Å of amorphous HfO₂, with no vacuum. The cell is a periodic stack of 17 Å of Si(001), at its own r²SCAN lattice in the plane, and 14 Å of amorphous HfO₂, of about 10.0 g/cm³. The channel's two faces have 24 Si–O and 4 Si–H bonds, and 2 Si–Si between their own atoms. The film has just enough oxygen to close every shell. The learned potentials NEP89 and PET-MAD melted the film and cooled it over about 160 ps, with restraints that kept the faces' chosen bonds, the layers and a small dipole, and kept it from crystallising. It was chosen from several such quenches for a clean gap and a weak field in the channel, in r²SCAN. r²SCAN made and undid 24 defects in it, to let it settle, and relaxed its atoms and its period. A real interface has many local structures, and this is only one model.", "method": "XPS binding energies by ΔSCF in VASP 6.6.1, with plane waves to 420 eV and PAW potentials, in the screened hybrid HSE06, the meta-GGA r²SCAN and the GGA PBEsol, each self-consistent. A binding energy is the total energy with one core electron taken from one atom, less the ground state's, with the atoms held. The valence electrons relax about the hole. The hole is spherical and has no spin, and the other core electrons are frozen, so there are no multiplets, spin–orbit splittings, satellites or widths. The structures were relaxed beforehand in our DFT code's HSE06. The runs have the one k-point (¼, ¼, ¼). The electron leaves the cell, and the hole's periodic images are removed by this study's own solution of Komsa and Pasquarello's model, with the layers' calculated optical permittivities. That leaves a lone hole at its nearest interface, with the thick layer on each side going on for ever, and with any layer of under 8.5 Å between them as it is. No layer has free carriers. The PAW files are H, Hf_sv_GW, O and Si_GW. VASP's warning from BRMIX comes once, as a charged cell's run starts from neutral atoms' densities, and is harmless there. Where mixing didn't settle, a run went on by direct minimisation, and any error from FEXCP is that first try's.", "known_errors": "Against measurements, this study's HSE06 values (r²SCAN's at metals) were off on average by 0.32 eV (28.4%) in 55 shifts of atoms at interfaces or defects (with the right sign in 50 of the 51 of 0.3 eV or more), 0.33 eV (12.1%) in 16 shifts between layers (with the right sign in 16 of the 16 of 0.3 eV or more) and 0.42 eV (42% of a typical shift of 1 eV) in 38 lines counted from another element's or from a metal's Fermi level. Our marks are 25% with nine right signs in ten for each of the first two groups, and 0.5 eV for the third. By those, the first misses. Without GeO₂'s values, whose miss led us to change Ge's PAW file, the first group was 0.29 eV (26.6%) off, and the first misses. 49 more measured values have no calculated one. A measured peak's assignment to a bonding is itself often inferred, and some were measured on another shell, as Ga's and Ge's 3d. As a test of the frozen core, HSE06's shifts between gas molecules were set against all-electron ΔSCF in PySCF: Hf 4f was, on average over 3 shifts, 0.29 eV (21%) too large. In r²SCAN, a cell of twice the area moved six shifts in three clean stacks by up to 0.04 eV (4% of a shift of 1 eV), and a 4 × 4 mesh of k-points by up to 0.01. A shift between two layers includes this model's interface dipole. Its error can only be judged from the band offsets, which have the functional's own error too. In our DFT code's HSE06 its barrier for holes from Si into amorphous HfO₂, as a mean over its interfaces, is 0.20 eV (8%) under the median of 6 laboratories' measurements, which span 0.6 eV.", "notes": ["A hole and its periodic images can pull an empty level under the filled ones, and the lowest state then has electrons in that level, which sudden photoemission need not put there. Where that happened or was likely, or the run didn't settle, the value is instead that of the state which direct minimisation reaches from the ground state's orbitals, with no empty bands, of which VASP warns. That is so in r²SCAN and PBEsol for Hf215, Hf235 and Hf179."], "conventions": "A shift is positive where the binding energy is higher, and counts from a layer's mean line in the clean stack: Hf 4f from that of the amorphous HfO₂. A mean line is that of the layer's regular inner atoms, with their mean initial state and the mean screening of up to three of them. A shift's initial-state part is that of the core's Kohn–Sham level in the ground state, and its final-state part is the rest, which comes from how the hole is screened. Each binding energy is calculated as a difference from the same line in a gas. A shift uses no measured value. The valence edge of Si is its bulk's, at the layer's middle in the clean stack, in each functional's own bands, and a crystal's includes spin–orbit coupling. Its distance from this cell's last filled level is our DFT code's, with r²SCAN's for PBEsol. A measurement from the Fermi level is higher by that level's height over the edge. An IAO charge is an atom's charge in our DFT code's intrinsic atomic orbitals, in HSE06, without the hole. Atoms keep their numbers in the clean stack. A depth counts from the plane that divides two layers, which an interface's own atoms can lie on either side of. Interface 1 is the upper (001) face of Si under HfO₂. Interface 2 is the lower (001) face of Si under HfO₂.", "mean_lines": [{"line": "Hf 4f", "layer": "amorphous HfO₂", "inner_atoms": 27, "of_which_a_hole_counts_in_the_mean": 3, "shift_eV": "the zero", "Hf 4f binding energy from the valence edge of Si, less that of gaseous HfF₄ from the vacuum, eV": {"HSE06": -9.03, "r²SCAN": -8.69, "PBEsol": -8.5}, "standard_deviation_of_their_initial_state_shifts_in_PBEsol_eV": 0.25, "slope_of_the_layer's_initial_state_shifts_along_z_in_PBEsol_eV_per_nm": 0.28, "part of the line that is screening by the other layers, in the continuum model, eV": -0.06}], "atoms_with_a_hole": [{"atom": "Hf141", "place": "2.2 Å into the amorphous HfO₂ from interface 1", "bonds_angstrom": {"O227": 1.975, "O109": 2.015, "O189": 2.029, "O164": 2.1, "O108": 2.172, "O145": 2.174}, "iao_charge": 1.53, "Hf 4f shift, eV": {"HSE06": -0.13, "r²SCAN": -0.16, "PBEsol": -0.2}, "parts_of_PBEsol's_shift_eV": {"initial_state": -0.11, "final_state": -0.09}}, {"atom": "Hf146", "place": "2.7 Å into the amorphous HfO₂ from interface 1", "bonds_angstrom": {"O149": 1.981, "O110": 1.982, "O195": 2.007, "O199": 2.057, "O227": 2.077}, "iao_charge": 1.59, "Hf 4f shift, eV": {"HSE06": -0.55, "r²SCAN": -0.56, "PBEsol": -0.53}, "parts_of_PBEsol's_shift_eV": {"initial_state": -0.48, "final_state": -0.05}}, {"atom": "Hf138", "place": "3.0 Å into the amorphous HfO₂ from interface 1", "bonds_angstrom": {"O144": 2.034, "O177": 2.043, "O200": 2.047, "O226": 2.16, "O214": 2.242, "O189": 2.354, "O109": 2.679, "O105": 2.811}, "iao_charge": 1.54, "Hf 4f shift, eV": {"HSE06": 0.01, "r²SCAN": -0.01, "PBEsol": -0.04}, "parts_of_PBEsol's_shift_eV": {"initial_state": 0.07, "final_state": -0.11}}, {"atom": "Hf190", "place": "6.9 Å into the amorphous HfO₂ from interface 1", "bonds_angstrom": {"O231": 2.006, "O140": 2.027, "O209": 2.081, "O216": 2.082, "O162": 2.1, "O186": 2.112}, "iao_charge": 1.51, "Hf 4f shift, eV": {"HSE06": -0.46, "r²SCAN": -0.44, "PBEsol": -0.41}, "parts_of_PBEsol's_shift_eV": {"initial_state": -0.48, "final_state": 0.07}}, {"atom": "Hf220", "place": "6.9 Å into the amorphous HfO₂ from interface 1", "bonds_angstrom": {"O128": 1.955, "O219": 2.033, "O237": 2.049, "O159": 2.062, "O221": 2.232, "O229": 2.348, "O186": 2.665}, "iao_charge": 1.51, "Hf 4f shift, eV": {"HSE06": -0.31, "r²SCAN": -0.31, "PBEsol": -0.3}, "parts_of_PBEsol's_shift_eV": {"initial_state": -0.3, "final_state": 0.0}}, {"atom": "Hf235", "place": "5.9 Å into the amorphous HfO₂ from interface 2", "bonds_angstrom": {"O231": 2.053, "O127": 2.08, "O232": 2.125, "O198": 2.129, "O218": 2.15, "O196": 2.197, "O187": 2.251}, "iao_charge": 1.52, "Hf 4f shift, eV": {"HSE06": 0.06, "r²SCAN": 0.07, "PBEsol": 0.07}, "parts_of_PBEsol's_shift_eV": {"initial_state": 0.06, "final_state": 0.01}}, {"atom": "Hf215", "place": "5.3 Å into the amorphous HfO₂ from interface 2", "bonds_angstrom": {"O233": 1.95, "O221": 1.992, "O151": 2.016, "O161": 2.117, "O158": 2.414, "O128": 2.54}, "iao_charge": 1.61, "Hf 4f shift, eV": {"HSE06": 0.31, "r²SCAN": 0.28, "PBEsol": 0.28}, "parts_of_PBEsol's_shift_eV": {"initial_state": 0.29, "final_state": -0.01}}, {"atom": "Hf179", "place": "3.6 Å into the amorphous HfO₂ from interface 2", "bonds_angstrom": {"O197": 2.006, "O134": 2.023, "O198": 2.078, "O183": 2.103, "O202": 2.113}, "iao_charge": 1.62, "Hf 4f shift, eV": {"HSE06": 0.4, "r²SCAN": 0.36, "PBEsol": 0.35}, "parts_of_PBEsol's_shift_eV": {"initial_state": 0.37, "final_state": -0.02}}], "agreement_of_the_functionals_on_those_shifts": {"margin": 0.1, "all methods": {"on_each_atom's_sign": {"agree": 6, "disagree": 0, "too_close_to_tell": 2}, "on_each_pair's_order": {"agree": 24, "disagree": 0, "too_close_to_tell": 4}}, "r²SCAN against HSE06": {"on_each_atom's_sign": {"agree": 6, "disagree": 0, "too_close_to_tell": 2}, "on_each_pair's_order": {"agree": 25, "disagree": 0, "too_close_to_tell": 3}, "mean_difference": -0.0125, "mean_absolute_difference_as_percent_of_the_mean_size": 7.2, "mean_absolute_difference_in_changes_between_atoms_as_percent_of_their_mean_size": 6.1}, "PBEsol against HSE06": {"on_each_atom's_sign": {"agree": 6, "disagree": 0, "too_close_to_tell": 2}, "on_each_pair's_order": {"agree": 24, "disagree": 0, "too_close_to_tell": 4}, "mean_difference": -0.0137, "mean_absolute_difference_as_percent_of_the_mean_size": 13.0, "mean_absolute_difference_in_changes_between_atoms_as_percent_of_their_mean_size": 12.0}}, "PBEsol's initial-state shifts of all the Hf atoms, with no hole": [{"layer": "amorphous HfO₂", "bonded_to": "five O", "atoms": 3, "mean_eV": 0.07, "range_eV": [-0.48, 0.37]}, {"layer": "amorphous HfO₂", "bonded_to": "six O", "atoms": 17, "mean_eV": -0.06, "range_eV": [-0.48, 0.29]}, {"layer": "amorphous HfO₂", "bonded_to": "seven O", "atoms": 16, "mean_eV": 0.04, "range_eV": [-0.3, 0.56]}, {"layer": "amorphous HfO₂", "bonded_to": "eight O", "atoms": 3, "mean_eV": 0.09, "range_eV": [0.0, 0.21]}], "median minutes for one hole on 32 CPUs, with each functional starting from the last one's orbitals": {"PBEsol": 7.3, "r²SCAN": 6.0, "HSE06": 33.4}, "run_times": ["single points of the ground state in VASP, in PBEsol, then r²SCAN, then HSE06 (237 atoms): 3,259 s on 32 vCPUs (AMD EPYC).", "single points with a core hole in VASP, in PBEsol, then r²SCAN, then HSE06, 8 runs (237 atoms): 1,984 to 6,707 s each on 32 vCPUs (AMD EPYC, Intel Xeon).", "single points with a core hole and no empty bands in VASP, from PBEsol's ground state, in PBEsol, then r²SCAN, 3 runs (237 atoms): 895 to 1,112 s each on 32 vCPUs (AMD EPYC, Intel Xeon)."]}